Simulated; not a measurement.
{"formula": "Cr2O3", "space_group": "R-3c", "property": "the electronic and static permittivities, Born charges and optical vibrations at Γ", "method": {"name": "the dielectric response, starting from the crystal as relaxed in revPBE+D3", "program": "our DFT code", "run_in": "revPBE+D3", "as_run": ["Our DFT code calculated the response to a field and the vibrations at Γ by perturbation theory in revPBE+D3, for the relaxed crystal, in its magnetic order."], "by_quantity": ["birefringence: revPBE+D3, of the electrons alone, at long wavelengths; in size", "refractive index: revPBE+D3, of the electrons alone, at long wavelengths"], "in_general": "Perturbation theory gives the electronic permittivity and, except in most magnets, the Born charges. Where it can't take the ground state's functional, another stands in. Harmonic vibrations give the ions' part. Against measurements, r²SCAN's electronic permittivity was typically 5% off (HSE06's 2%), at worst 31% high or 66% low, and the top frequency 3%. Across 120 crystals, r²SCAN's static permittivity was typically 4% off below 20, and 21% above. Our DFT code gives the electrons' response and force constants. A repeat uses VASP. Our own scripts take slopes where runs give only forces or Berry phases, impose symmetry and sum rules, find the modes, and apply Gonze and Lee's formulas."}, "notes": ["Our DFT code calculated the response to a field and the vibrations at Γ by perturbation theory in revPBE+D3, for the relaxed crystal, in its magnetic order."], "structure": {"cell": {"a": 4.917, "c": 13.74}, "sites": [["Cr", "12c", 0, 0, 0.1547], ["O", "18e", 0.3126, 0, 0.25]], "relaxed_in": "revPBE+D3", "starting_structure": "a measured one from the Crystallography Open Database"}, "values": {"electronic_permittivity": 9.67, "static_permittivity": 14.8, "refractive_index": 3.11, "birefringence": 0.119, "lowest_optical_vibration_at_Γ_in_cm⁻¹": 249, "highest_vibration_at_Γ_without_the_longitudinal_shift_in_cm⁻¹": 638, "highest_vibration_at_Γ_with_the_longitudinal_shift_in_cm⁻¹": 665}, "notes_on_the_results": {"notes": ["Electronic permittivity ε∞, with the ions held: 9.42 in the plane of a and b and 10.17 along c, with a mean of 9.67. Well below the gap and above the vibrations, the mean gives a refractive index of 3.110, and the birefringence is 0.119, with the higher index for a field along c.", "Born charges in e, as means over directions: Cr +3.06, O −2.04 (principal values −2.89, −2.37 and −0.86).", "Static permittivity, with the ions free and the cell held: 13.9 in the plane of a and b and 16.6 along c, with a mean of 14.8. Of the 5.13 that the ions add to the mean, 2.30 comes from the vibration at 503 cm⁻¹ (kinetic energy 80% O and 20% Cr), 1.48 from that at 521 cm⁻¹ (86% O and 14% Cr) and 0.67 from that at 381 cm⁻¹ (83% O and 17% Cr). The polar vibrations' mean frequency, weighted by what each adds and taken over inverse squares, is 493 cm⁻¹.", "Optical vibrations at Γ, without the longitudinal shift, run from 249 to 638 cm⁻¹, and number 27. The lowest one's kinetic energy is 87% Cr and 13% O, and the highest one's 99% O. With the field that a long polar wave brings, the highest frequency in any direction is 665 cm⁻¹, and that vibration's kinetic energy is 76% O and 24% Cr."]}, "run_times": {"this_calculation": ["Our DFT code, revPBE+D3 DFPT Γ-point phonons, permittivity and Born charges with their ground state (10 atoms, 196 k-points, 256-point k-mesh for the field's response in a reduced basis, spin-polarised): 2.3 min on 16 vCPUs (Intel Xeon)."]}}